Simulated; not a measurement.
{"formula": "Zr3NiIr2Zn2In", "space_group": "Amm2", "property": "plasma frequency and Fermi velocity", "method": {"name": "r²SCAN", "program": "The DFT code and BoltzTraP2 26.3.1", "known_error": "In our tests on 28 metals, its plasma frequencies missed the measured ones by 13% in the median and were mostly too high, most of all in the magnets Fe and FeSn, at 1.7 and 2.6 times the measured."}, "notes": ["BoltzTraP2 interpolated the bands from 1550 irreducible k-points. The sums over the Fermi surface are at 300 K, without spin–orbit coupling. The plasma frequency is Drude's, unscreened. All electrons are taken to have one mean free path λ, which isn't calculated. Correlations that make electrons heavier are left out."], "structure": {"cell": {"a": 3.34, "b": 12.699, "c": 7.295}, "sites": [["Zr", "2a", 0, 0, 0], ["Zr", "4d", 0, 0.2081, 0.4104], ["Ni", "2a", 0, 0, 0.6339], ["Ir", "4e", 0.5, 0.1668, 0.1076], ["Zn", "4e", 0.5, 0.13, 0.7356], ["In", "2b", 0.5, 0, 0.3652]], "relaxed_in": "r²SCAN", "starting_structure": "a calculated one from the Open Quantum Materials Database"}, "values": {"plasma_frequency_eV": 3.09, "rms_fermi_velocity_1e5_m_per_s": 3.32, "resistivity_times_mean_free_path_1e-16_ohm_m2": 18.9, "lowest_plasma_frequency_eV": 2.47, "highest_plasma_frequency_eV": 4.04, "resistivity_times_mean_free_path_along_best_axis_1e-16_ohm_m2": 12.1, "resistivity_times_mean_free_path_along_worst_axis_1e-16_ohm_m2": 26.5}, "ground_state": {"method": "r²SCAN", "program": "dft", "energy_above_hull_meV_per_atom": 41, "magnetic_order": "none"}, "notes_on_the_results": {"notes": ["The plasma frequency is 4.04 eV along a, 2.49 along b and 2.47 along c, with a root mean square of 3.09. On their own k-mesh, these sums have 0.57 states per eV and atom at the Fermi level.", "The resistivity times λ is 12.1 × 10⁻¹⁶ Ω m² along a, 25.8 along b and 26.5 along c, with a harmonic mean of 18.9."]}, "run_times": {"this_property": ["r²SCAN single point with band energies (9 atoms, 288 k-points, bands at 92 k-points): 43 s on 4 vCPUs (AMD EPYC).", "r²SCAN single point with band energies, 6 runs (9 atoms, 288 k-points): from 17 s (bands at 320 k-points) to 62 s (bands at 1,550 k-points) on 16 vCPUs (AMD EPYC), summing to 3.0 min.", "BoltzTraP2, band interpolation and Boltzmann transport, 4 runs (9 atoms, 6 bands): from 4 s (228 irreducible k-points) to 14 s (1,550 irreducible k-points) on 4 vCPUs (AMD EPYC), summing to 28 s.", "Together these used 53 vCPU-minutes."]}}